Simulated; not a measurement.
{"formula": "Zr4NbTe4", "space_group": "I4/m", "property": "surface energy and work function", "of": {"face": "(3 1 0)", "termination": "Te, with Zr at 0.36 Å, Te at 1.14 Å and Zr at 2.04 Å beneath it as cut"}, "method": {"name": "r²SCAN on a slab", "program": "dft", "known_error": "In our r²SCAN tests, work functions were 0.2 eV too low on average and up to 0.7 (37 faces of 16 crystals), and five elements' mean surface energies within 21% of measurement; compounds' are untested."}, "notes": ["The surface stress is rough: in our test on one face of a metal, it went from 0.8 to 1.9 N/m with the mesh and the thickness.", "The cut isn't flat, but goes round some atoms.", "The cut breaks 9.1 Zr–Te (2.96 Å) and 9.1 Zr–Zr (3.62 Å) bonds per nm², for the two new faces together.", "The slab is bare and stoichiometric. A learned potential (PET-OMat) chose its cut and starting positions, from which r²SCAN relaxed it. A reconstruction may have been missed, and no other thickness was tried.", "The values leave out spin–orbit coupling."], "structure": {"cell": {"a": 10.719, "c": 3.898}, "sites": [["Zr", "8h", 0.3145, 0.377, 0], ["Nb", "2a", 0, 0, 0], ["Te", "8h", 0.0561, 0.2803, 0]], "relaxed_in": "r²SCAN", "starting_structure": "a calculated one, made by putting other elements into a structure from the Materials Project or the Crystallography Open Database and relaxing it with the learned potential PET-OMat", "slab": {"atoms": 27, "thickness_A": 10.2, "surface_cell": {"a": 3.9, "b": 17.06, "gamma": 83.4}}}, "values": {"surface_energy_J_per_m2": 0.59, "work_function_eV": 3.46, "tensile_surface_stress_averaged_over_directions_N_per_m": -0.3, "outer_atoms_move_out_from_slab_middle_A": {"Te": -0.01}}, "ground_state": {"method": "r²SCAN", "program": "dft", "energy_above_hull_meV_per_atom": 0, "magnetic_order": "none"}, "run_times": {"this_property": ["The learned potential PET-OMat, first guess at the structure, which DFT may not use (9 atoms): 9 s on 4 vCPUs (AMD EPYC).", "The learned potential PET-OMat, screening and relaxations of candidate slabs, 3 runs (at most 112 atoms): from 24 s (1 face) to 2.2 min (14 faces) on 16 vCPUs, summing to 3.0 min.", "r²SCAN relaxation in a fixed cell (18 atoms, 50 k-points, cell with vacuum, 6 steps): 4 s on one H100 GPU.", "r²SCAN relaxation in a fixed cell, 2 runs (27 atoms, cell with vacuum): 58 s (30 k-points, 5 steps) and 90 s (40 k-points, 4 steps) on 16 vCPUs (Intel Xeon).", "r²SCAN single point, 5 runs: from 24 s (9 atoms, 1,120 k-points) to 78 s (9 atoms, 1,092 k-points) on 16 vCPUs, summing to 3.8 min.", "r²SCAN single point (9 atoms, 882 k-points): 2.8 min on 4 vCPUs (Intel Xeon Platinum 8175M).", "Together these used 2.7 vCPU-hours and 4 s of an H100.", "These runs were for 3 cuts of its faces together."]}}